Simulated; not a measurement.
{"formula": "Cu3GaS4", "space_group": "I-42m", "property": "electric field gradients and quadrupole couplings", "method": {"name": "r²SCAN", "program": "dft", "known_error": "In our tests on 74 crystals, 83 quadrupole couplings of various elements lay typically 10% from the measured ones, and within 25% four times in five, though small ones can be far off."}, "notes": ["The gradients are for atoms at rest. Vzz is the tensor's principal value of largest size. A coupling is the size of eQVzz/h, for the isotope's tabulated quadrupole moment Q (Stone, IAEA, INDC(NDS)-0833, 2021). A site's number counts its element's sites in the structure's order."], "caution": "Some of these results are doubtful; see the notes after them.", "values": {"sites": {"Cu1": {"Vzz_1e21_V_per_m2": -0.5, "asymmetry": 0.0, "Vzz_axis": "along c", "isotope": "63Cu", "quadrupole_coupling_size_MHz": 2.68, "highest_NQR_line_MHz": 1.34}, "Cu2": {"Vzz_1e21_V_per_m2": 0.21, "asymmetry": 0.0, "Vzz_axis": "along c", "isotope": "63Cu", "quadrupole_coupling_size_MHz": 1.14, "highest_NQR_line_MHz": 0.569}, "Ga": {"Vzz_1e21_V_per_m2": -0.3, "asymmetry": 0.0, "isotope": "69Ga", "quadrupole_coupling_size_MHz": 1.24, "highest_NQR_line_MHz": 0.619}, "S": {"Vzz_1e21_V_per_m2": 4.63, "asymmetry": 0.15, "isotope": "33S", "quadrupole_coupling_size_MHz": 7.77, "highest_NQR_line_MHz": 3.9}}}, "structure": {"cell": {"a": 5.212, "c": 10.568}, "sites": [["Cu", "2a", 0, 0, 0], ["Cu", "4d", 0, 0.5, 0.25], ["Ga", "2b", 0, 0, 0.5], ["S", "8i", 0.2475, 0.2475, 0.1262]], "relaxed_in": "r²SCAN", "starting_structure": "a calculated one from the Alexandria database"}, "ground_state": {"method": "r²SCAN", "program": "dft", "energy_above_hull_meV_per_atom": 0, "magnetic_order": "none"}, "notes_on_the_results": {"notes": ["At Cu1, a coarser mesh of k-points changes the gradient by 11%.", "At Cu2, a coarser mesh of k-points changes the gradient by 17%.", "By Löwdin's projections, Cu1's d orbitals hold 9.64 electrons, and dxy + dx²−y² − (dxz + dyz)/2 − dz² is −0.01, with z along the axis of Vzz; Cu2's d orbitals hold 9.63 electrons, and dxy + dx²−y² − (dxz + dyz)/2 − dz² is +0.03, with z along the axis of Vzz. These counts move charge from anions to cations, so they compare only between sites with like neighbours, and to about 0.03 electron. A positive imbalance makes Vzz more positive, but uneven p orbitals, which aren't counted, often outweigh it.", "At Ga and S, a coarser mesh of k-points may change the gradient by up to a quarter, or by 0.04 × 10²¹ V/m² where it is small."]}, "run_times": {"this_property": ["r²SCAN single point with electric field gradients (8 atoms, 3,200 k-points): 21 s on 16 vCPUs (AMD EPYC).", "r²SCAN single point with electric field gradients (8 atoms, 1,600 k-points): 41 s on 4 vCPUs (AMD EPYC).", "r²SCAN single point (8 atoms, 600 k-points): 19 s on 4 vCPUs (AMD EPYC).", "Together these used 9.6 vCPU-minutes."]}}